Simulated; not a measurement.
{"formula": "Rb4RhO5", "space_group": "I4", "property": "band gap", "method": {"name": "HSE06, without phonons or spin–orbit coupling", "program": "dft", "known_error": "In our one test on a magnet of a 4d or 5d metal HSE06's gap was about 2 eV wider than the measured one, and in 44 magnetic insulators of 3d metals it missed by 0.7 eV on average."}, "notes": ["Whether the gap is direct is judged in the zone of the magnetic cell, which is twice as large as the crystal's primitive cell and folds its bands.", "The remaining notes are on the crystal's structure and ground state.", "r²SCAN can choose the wrong magnetic order, or give one to a crystal that really has none."], "caution": "The crystal's structure or ground state is in some doubt; see the notes after the results.", "values": {"band_gap_eV": 2.09, "gap_type": "indirect, but nearly direct", "least_direct_gap_eV": 2.12}, "structure": {"cell": {"a": 8.377, "c": 5.632}, "sites": [["Rb", "8c", 0.0992, 0.2985, 0], ["Rh", "2a", 0, 0, 0.4539], ["O", "2a", 0, 0, 0.1285], ["O", "8c", 0.0713, 0.2143, 0.5053]], "relaxed_in": "r²SCAN", "starting_structure": "a calculated one from the Alexandria database"}, "ground_state": {"method": "r²SCAN", "program": "dft", "energy_above_hull_meV_per_atom": 4, "band_gap_eV": 1.11, "magnetic_order": "antiferromagnetic"}, "notes_on_the_results": {"notes": ["The remaining notes are on the crystal's structure and ground state.", "The ground state leaves out spin–orbit coupling, which is strong on Rh, and can change or remove the moments, and with them the order and any gap."]}, "run_times": {"this_property": ["HSE06 single point with band energies (20 atoms, 16 k-points, bands at 1 k-point, spin-polarised): 20 s on 16 vCPUs (AMD EPYC)."]}}